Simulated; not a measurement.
{"formula": "SbS2", "space_group": "C2/m", "property": "electronic permittivity and Born charges", "method": {"name": "HSE06 perturbation theory, with the ions held, on the structure from r²SCAN+rVV10", "program": "dft", "known_error": "In our tests of HSE06 on 19 crystals without moments, the electronic permittivity was typically 2% from the measured one, and at worst 35% too low."}, "notes": ["Those differ slightly, which adds to the error of any difference between the runs, and can by itself fail a check.", "The indices and the reflectance, at normal incidence, hold well below the gap and above the vibrations, and the polarisability is by Clausius and Mossotti's relation. A single permittivity is a mean over directions, and the single index and the reflectance follow from the mean electronic permittivity. The principal indices are listed lowest first, and the birefringence is their spread.", "Tensors have x along a and y in the plane of a and b, and a Born tensor is that of the atom at its site's listed position, with a row for each direction of the field. An element's sites are numbered in the structure's order.", "The structure's stability wasn't tested in HSE06.", "The values leave out spin–orbit coupling.", "The remaining notes are on the crystal's structure and ground state.", "The gap in r²SCAN+rVV10 is typically 20 to 30% too narrow, by our tests."], "caution": "Some of these results are doubtful; see the notes after them.", "values": {"electronic_permittivity": 10.0, "refractive_index": 3.16, "principal_refractive_indices": [2.577, 3.351, 3.485], "birefringence": 0.908, "reflectance_below_the_gap": 0.27, "electronic_polarisability_Å3_per_formula_unit": 12.9, "electronic_permittivity_tensor": [[11.2, 0, -0.02], [0, 12.1, 0], [-0.02, 0, 6.64]], "born_charges_e": [{"site": "Sb1", "mean": 4.63, "tensor": [[4.62, 0, -0.39], [0, 6.95, 0], [-0.2, 0, 2.33]]}, {"site": "Sb2", "mean": 4.67, "tensor": [[4.59, 0, 0.21], [0, 6.94, 0], [0.13, 0, 2.47]]}, {"site": "S1", "mean": -2.68, "tensor": [[-3.06, 0, 0.56], [0, -3.62, 0], [-0.08, 0, -1.35]]}, {"site": "S2", "mean": -2.8, "tensor": [[-2.97, 0, -0.27], [0, -3.9, 0], [0.32, 0, -1.54]]}, {"site": "S3", "mean": -1.82, "tensor": [[-1.52, 0, 1.35], [0, -3.17, 0], [0.36, 0, -0.78]]}, {"site": "S4", "mean": -2.0, "tensor": [[-1.67, 0, -1.46], [0, -3.19, 0], [-0.53, 0, -1.13]]}]}, "structure": {"cell": {"a": 15.302, "b": 3.91, "c": 11.586, "beta": 124.03}, "sites": [["Sb", "4i", 0.1174, 0, 0.4148], ["Sb", "4i", 0.1868, 0, 0.0783], ["S", "4i", 0.168, 0, 0.8527], ["S", "4i", 0.2874, 0, 0.6442], ["S", "4i", 0.4187, 0, 0.4486], ["S", "4i", 0.4686, 0, 0.0597]], "relaxed_in": "r²SCAN+rVV10", "starting_structure": "a calculated one from the Open Quantum Materials Database"}, "ground_state": {"method": "r²SCAN+rVV10", "program": "dft", "energy_above_hull_meV_per_atom": 7, "magnetic_order": "none"}, "notes_on_the_results": {"notes": ["The field's k-mesh was a little too coarse. So HSE06's response is corrected by two thirds of the change that r²SCAN shows from that mesh to a converged one, since HSE06's electronic permittivity changed by about that share in our tests. Uncorrected, the mean electronic permittivity is 9.83.", "Light that passes straight through the layers has indices of 3.351 and 3.485, which differ by 0.134.", "Where the gap without exact exchange is narrow or closed, as it is here, HSE06's electronic permittivity can be far off."]}, "run_times": {"this_property": ["HSE06 single point (12 atoms, 24 k-points): 14 s on 16 vCPUs (AMD EPYC).", "HSE06 DFPT permittivity and Born charges with their ground state (12 atoms, 24 k-points): 19 min on 16 vCPUs (AMD EPYC).", "HSE06 DFPT permittivity and Born charges with their ground state (12 atoms, 81 k-points): 38 min on 32 vCPUs (AMD EPYC).", "r²SCAN DFPT permittivity and Born charges with their ground state, 2 runs (12 atoms): 43 s (24 k-points) and 1.9 min (81 k-points) on 16 vCPUs (AMD EPYC).", "r²SCAN DFPT permittivity and Born charges with their ground state (12 atoms, 54 k-points, further k-points of its own for the field's response): 45 s on 16 vCPUs (AMD EPYC).", "Together these used 26 vCPU-hours."]}}